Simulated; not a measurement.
{"material": "amorphous Ge₁₂Se₅₀Te₃₈", "nominal_atomic_percent": {"Ge": 12.0, "Se": 50.0, "Te": 38.0}, "how_its_cells_were_made": "A learned potential (a NEP) cooled 6 melts of about 100 atoms (starting temperature 1200 K) at 0.7 K/ps, under 0.3 GPa, and another, PET-MAD, annealed them. VASP, in r²SCAN+rVV10 without spin, then relaxed each glass's atoms and volume at 0 K. The melts were cooled under a load, which was chosen to bring six trial glasses near their measured densities. So fast a quench leaves more disorder than a real glass has, and the composition may really crystallise or unmix.", "cell": "Number 5 of 6. One cell's values scatter about the glass's.", "atoms_in_the_cell": {"Ge": 12, "Se": 50, "Te": 38}, "structure": {"method": "A learned potential's quench, last relaxed in r²SCAN+rVV10 by our DFT code.", "cubic_cell_side_angstrom": 14.813, "positions_angstrom": {"Ge": [[10.9, 3.34, 11.03], [3.79, 13.93, 4.87], [0.68, 14.52, 9.48], [3.08, 1.78, 6.27], [8.05, 9.14, 7.72], [9.84, 13.35, 8.15], [3.38, 10.51, 5.65], [2.29, 2.33, 0.15], [12.95, 12.94, 9.82], [3.45, 6.97, 4.31], [14.53, 3.87, 0.92], [0.76, 9.15, 5.83]], "Se": [[4.89, 12.26, 6.14], [6.33, 7.46, 7.74], [1.77, 0.68, 13.34], [8.7, 4.57, 8.19], [0.76, 1.99, 1.95], [2.26, 12.85, 8.8], [12.59, 2.67, 3.7], [3.81, 1.75, 8.54], [12.48, 3.54, 14.64], [1.06, 7.17, 4.56], [5.1, 5.46, 13.14], [14.56, 2.38, 6.03], [1.73, 14.66, 5.81], [13.49, 5.11, 8.75], [13.75, 5.49, 2.5], [6.88, 13.55, 13.55], [10.6, 0.23, 6.72], [10.92, 11.34, 7.39], [10.38, 2.98, 8.76], [4.36, 5.3, 5.64], [6.96, 8.11, 14.35], [9.16, 5.31, 14.7], [5.03, 1.15, 5.03], [1.5, 4.48, 14.28], [13.6, 14.38, 8.03], [12.91, 11.96, 4.36], [1.32, 11.11, 4.58], [7.88, 9.8, 5.47], [11.88, 8.58, 13.15], [4.65, 9.05, 4.31], [10.67, 13.36, 10.39], [2.09, 10.23, 0.93], [13.25, 2.82, 11.08], [8.09, 8.71, 11.0], [13.77, 10.69, 9.37], [7.53, 13.31, 7.95], [2.44, 9.32, 7.51], [3.43, 13.32, 2.63], [1.28, 12.08, 14.45], [14.39, 13.8, 11.51], [4.57, 13.92, 14.03], [12.07, 8.37, 4.86], [10.5, 5.62, 11.53], [9.0, 11.6, 0.97], [9.85, 1.86, 12.58], [4.54, 2.23, 0.75], [13.38, 8.94, 6.75], [1.81, 3.7, 5.76], [7.14, 14.62, 2.58], [7.14, 3.18, 7.13]], "Te": [[7.22, 4.2, 1.21], [10.5, 14.47, 2.75], [14.74, 7.66, 1.42], [4.42, 3.74, 2.91], [6.96, 14.33, 11.12], [7.18, 8.26, 2.06], [14.57, 13.38, 1.23], [8.71, 14.27, 5.03], [2.21, 6.19, 10.82], [7.47, 2.29, 11.66], [12.93, 14.81, 4.03], [7.51, 10.9, 9.57], [5.83, 12.53, 2.07], [0.96, 6.32, 8.45], [10.2, 7.86, 8.53], [10.35, 2.55, 2.37], [10.5, 6.63, 6.1], [9.69, 11.64, 13.3], [8.59, 2.77, 4.92], [2.74, 11.68, 10.96], [9.76, 9.36, 1.89], [12.78, 11.3, 1.81], [7.97, 5.32, 3.66], [7.99, 5.3, 12.35], [5.5, 10.08, 13.66], [1.57, 2.16, 9.65], [6.18, 7.18, 10.29], [10.2, 11.11, 4.98], [3.95, 0.44, 11.92], [12.96, 4.39, 6.35], [10.66, 5.59, 2.82], [2.99, 8.95, 13.74], [12.4, 11.12, 13.37], [14.07, 7.37, 13.59], [4.04, 6.33, 1.86], [13.05, 1.49, 13.26], [4.34, 4.22, 11.12], [0.43, 10.04, 11.28]]}}, "density": {"method": "The volume that VASP's r²SCAN+rVV10 gave after the learned potential's quench.", "known_error": "It was about 4% under the measured density in 32 chalcogenide glasses and films.", "g_per_cm3": 4.94}, "thermal_conductivity": {"method": "Calculated by the harmonic theory of Allen and Feldman, in r²SCAN+rVV10 without spin, by our plane-wave PAW DFT code. That relaxed the cell's atoms again at its volume, to 0.003 eV/Å, and found its force constants by perturbation theory, at 300 eV and Γ. They were interpolated to 4×4×4 wavevectors. The long-ranged forces of the Born charges are left out in this cell, where the filled and empty levels at that k-point, which may be a defect's, lie within 0.5 eV, and the levels there are smeared by 0.05 eV. A mode's diffusivity sums its couplings to the others by the heat flux, and we gave that sum's delta function a Gaussian's standard deviation of 0.31 meV, which is four spacings of the lower half of the modes. The modes have Bose–Einstein statistics, and the structure is frozen at every temperature. Anharmonicity, the long free paths of sound waves, any electrons' heat and a film's interfaces are left out.", "known_error": "It usually reads low, and it failed its check on changes. For about 35 chalcogenide glasses and films at room temperature, it gave a median of about 0.75 of the measured value, and 0.6 to 1.15 for eight in ten. Most bulk selenides read about 0.7, as did Ge₂Sb₂Te₅, the best-measured film, while one laboratory's films and two Te-rich glasses mostly read high. It followed the changes among bulk Ge–Ga–Se glasses, but among like tellurides it did worse than assuming none. Other temperatures are unchecked, and many such glasses soften or crystallise below 600 K.", "at_300_k_w_per_m_k": 0.125, "along_x_y_and_z_at_300_k_w_per_m_k": [0.124, 0.134, 0.118], "by_temperature_w_per_m_k": {"100 K": 0.118, "150 K": 0.122, "200 K": 0.124, "250 K": 0.125, "300 K": 0.125, "400 K": 0.126, "500 K": 0.126, "600 K": 0.126}}, "run_times": ["r²SCAN+rVV10 relaxation, perturbation theory and Allen–Feldman sums in our DFT code (100 atoms): 3,058 s on 16 vCPUs (AMD EPYC)."]}